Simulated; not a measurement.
{"formula": "Li2CdGeS4", "space_group": "Pmn2_1", "property": "relaxed structure and ground state", "method": {"name": "PBE+D3", "program": "dft", "in_general": "The crystal is relaxed with density functional theory in a plane-wave PAW code, using PBE+D3, with spin. That is PBE, a GGA functional, with the D3(BJ) correction for dispersion forces. DFT starts from a learned potential's guess (PET-MAD or PET-OMat) where that lies near the starting structure, and from the starting structure too where the guess goes far. A few collinear magnetic orders are tried wherever a moment survives, and the relaxation keeps the starting symmetry unless such an order lowers it. All this is at 0 K, for perfectly ordered crystals, without zero-point energy, spin–orbit coupling or a Hubbard U."}, "structure": {"cell": {"a": 7.736, "b": 6.734, "c": 6.351}, "sites": [["Li", "4b", 0.2462, 0.1718, 0], ["Cd", "2a", 0, 0.3483, 0.4987], ["Ge", "2a", 0, 0.6753, 1.0003], ["S", "2a", 0, 0.3587, 0.8993], ["S", "2a", 0, 0.6969, 0.3509], ["S", "4b", 0.23, 0.8367, 0.8749]], "relaxed_in": "PBE+D3", "starting_structure": "a measured one from the Crystallography Open Database", "before_relaxation": {"space_group": "Pmn2_1", "cell": {"a": 7.737, "b": 6.85, "c": 6.369}, "sites": [["Li", "4b", 0.2454, 0.1689, 0], ["Cd", "2a", 0, 0.3525, 0.4947], ["Ge", "2a", 0, 0.6739, 0.9981], ["S", "2a", 0, 0.3659, 0.8947], ["S", "2a", 0, 0.6928, 0.3441], ["S", "4b", 0.2293, 0.8313, 0.8768]]}}, "values": {"volume_Å3_per_atom": 20.68, "density_g_per_cm3": 3.28, "formation_energy_eV_per_atom": -0.903, "band_gap_eV": 2.39, "least_direct_gap_eV": 2.39, "magnetic_order": "none"}, "measured": ["Measured at an unlisted temperature: a = 7.737 Å, b = 6.850 Å and c = 6.369 Å (Lekse et al., Inorganic Chemistry, 2009; COD 4302973). The relaxed volume is 2.0% smaller. In the measured cell, the relaxed fractional coordinates put every atom within 0.06 Å of its measured place."], "notes_on_the_results": {"notes": ["Relaxed Li₂CdGeS₄: space group Pmn2_1, 16 atoms in the primitive cell, 20.68 Å³ per atom, 3.28 g/cm³", "Neighbours: Li has 4 S at 2.35 to 2.40 Å [LiS₄ tetrahedron, angles 105 to 112°]. Cd has 4 S (1 at 2.53, 1 at 2.54 and 2 at 2.56 Å) [CdS₄ tetrahedron]. Ge has 4 S at 2.23 Å [GeS₄ tetrahedron]. S1 has 1 Ge at 2.23 Å, 2 Li at 2.37 Å and 1 Cd at 2.54 Å. S2 has 1 Ge at 2.23 Å, 2 Li at 2.35 Å and 1 Cd at 2.53 Å. S3 has 1 Ge at 2.23 Å, 2 Li at 2.39 and 2.40 Å and 1 Cd at 2.56 Å. The shortest Li–Cd distance is 3.78 Å, Li–Li 3.81 Å, Li–Ge 3.85 Å and Cd–Ge 3.86 Å.", "Formation energy: −0.903 eV per atom, from bcc Li (space group Im-3m), hcp Cd (space group P6_3/mmc), Ge (space group Fd-3m) and orthorhombic S₈ (space group Fddd).", "Magnetism: no moments survive from a start with parallel spins.", "Band gap (PBE+D3): 2.39 eV, direct, at Γ."]}, "run_times": {"this_calculation": ["PBE+D3 single point, 2 runs (16 atoms): 31 s (36 k-points, spin-polarised) and 38 s (120 k-points) on 4 vCPUs (Intel Xeon).", "PBE+D3 relaxation (16 atoms, 36 k-points, 6 steps): 35 s on 4 vCPUs (Intel Xeon).", "PBE+D3 single point with band energies, 2 runs (16 atoms, 36 k-points): 16 s (bands at 55 k-points) and 18 s (bands at 4 k-points) on 4 vCPUs.", "s-dftd3, D3 dispersion energies at several volumes (16 atoms): 1 s on 4 vCPUs (AMD EPYC).", "Together these used 9.3 vCPU-minutes."]}}